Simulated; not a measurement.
{"formula": "MgCoCr4O8", "space_group": "I-4m2", "property": "band gap", "method": {"name": "HSE06, without phonons or spin–orbit coupling", "program": "dft", "known_error": "In our tests on 44 magnetic insulators of 3d metals, HSE06 missed the measured gap, mostly an edge of absorption, by 0.7 eV on average, and was usually too wide."}, "notes": ["Whether the gap is direct is judged in the zone of the magnetic cell, which is twice as large as the crystal's primitive cell and folds its bands.", "Excitations within a partly filled d shell can absorb light far below this gap.", "The remaining notes are on the crystal's structure and ground state.", "r²SCAN+U can choose the wrong magnetic order, or give one to a crystal that really has none."], "caution": "The crystal's structure or ground state is in some doubt; see the notes after the results.", "values": {"band_gap_eV": 4.4, "gap_type": "indirect", "least_direct_gap_eV": 4.47, "sizes_of_the_largest_moments_within_atomic_spheres_μB": {"Co": 2.51, "Cr": 2.47}}, "structure": {"cell": {"a": 5.915, "c": 8.311}, "sites": [["Mg", "2a", 0, 0, 0], ["Co", "2c", 0, 0.5, 0.25], ["Cr", "8i", 0.2504, 0, 0.3743], ["O", "8i", 0.2263, 0, 0.6139], ["O", "8i", 0.2734, 0, 0.1347]], "relaxed_in": "r²SCAN+U (U = 2.3 eV on Co and 1 eV on Cr)", "starting_structure": "a calculated one from the Open Quantum Materials Database"}, "ground_state": {"method": "r²SCAN+U", "program": "dft", "energy_above_hull_meV_per_atom": 1, "band_gap_eV": 3.02, "magnetic_order": "antiferromagnetic"}, "notes_on_the_results": {"notes": ["The remaining notes are on the crystal's structure and ground state.", "The crystal's structure is within 0.1 Å of space group F-43m.", "In rougher runs, whose k-points may differ, another magnetic order has nearly the lowest one's energy, and a gap in r²SCAN+U that is about 0.3 eV narrower.", "In its magnetic order, a distortion strains the crystal by up to 0.4% and shifts atoms by up to 0.01 Å, which is averaged out in the structure that is given."]}, "run_times": {"this_property": ["HSE06 single point with band energies (28 atoms, 24 k-points, bands at 2 k-points, spin-polarised): 2.0 min on 16 vCPUs (AMD EPYC)."]}}